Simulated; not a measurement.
{"formula": "MnSeS", "space_group": "R3m", "property": "Bader charges", "method": {"name": "r²SCAN+rVV10, with Bader's analysis of the density", "program": "our DFT code", "known_error": "In our tests on over 100 crystals, our DFT code's and VASP's mean charges of an element differed by 0.01 e in the median, and by about 0.3 e at most, in perchlorates, where our DFT code's match a calculation with all the electrons."}, "notes": ["A Bader charge is not an oxidation state: in a salt it's usually smaller, and in an alloy it also counts how the atoms share the space.", "Our own script averages the atoms' charges, and gives any maximum of the density on a bond between two like atoms of a non-metal or metalloid to those atoms.", "The remaining notes are on the crystal's structure and ground state.", "A non-collinear magnetic order, of which none was calculated, may be lower.", "r²SCAN+rVV10 can choose the wrong magnetic order, or give one to a crystal that really has none."], "caution": "The crystal's structure or ground state is in some doubt; see the notes after the results.", "structure": {"cell": {"a": 3.421, "c": 17.693}, "sites": [["Mn", "3a", 0, 0, 0], ["Se", "3a", 0, 0, 0.2501], ["S", "3a", 0, 0, 0.7381]], "relaxed_in": "r²SCAN+rVV10", "starting_structure": "a calculated one from the Alexandria database"}, "values": {"mean_charges_e": {"Mn": 1.24, "Se": -0.51, "S": -0.73}, "mean_basin_volumes_Å3": {"Mn": 9.4, "Se": 26.1, "S": 24.2}}, "ground_state": {"method": "r²SCAN+rVV10", "program": "our DFT code", "energy_above_hull_meV_per_atom": 8, "magnetic_order": "antiferromagnetic"}, "notes_on_the_results": {"notes": ["The remaining notes are on the crystal's structure and ground state.", "The crystal's relaxation began in space group Cm with 3 atoms in the primitive cell, and ended within 0.03 Å of the higher symmetry of space group R3m.", "In its magnetic order, a distortion strains the crystal by up to 0.4% and shifts atoms by up to 0.02 Å, which is averaged out in the structure that is given.", "Calculated moments can open a gap as narrow as this crystal's in one that is really a metal, as r²SCAN's do in TaSe₂, though a real gap may also be wider."]}, "run_times": {"this_property": ["Our DFT code, r²SCAN+rVV10 single point with Bader charges (12 atoms, 1,152 k-points, spin-polarised): 4.0 min on 16 vCPUs (AMD EPYC)."]}}